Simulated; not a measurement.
{"formula": "SrIrSbO6", "space_group": "P-31c", "property": "Mössbauer parameters", "of": {"nucleus": "193Ir"}, "method": {"name": "r²SCAN", "program": "dft", "known_error": "These runs use the DFT code's usual PAW data, as the ground state did."}, "notes": ["The hyperfine field rests on the calculated magnetic order, leaves out its orbital and dipolar parts, which can be as large, and isn't given as a value. It has hardly been tested at this nucleus, and may be several times off.", "Spin–orbit coupling is left out, which can move the gradients at and beside Ir and Sb. In our tests it moved some heavy elements' by next to nothing, and Bi's in Bi₂Se₃ by over half.", "The gradients are those of the magnetic state, whose order, uneven filling of the orbitals or slight distortion can give a site a gradient or an asymmetry that the structure's symmetry forbids.", "The gradient at Ir depends on how its open d shell is filled, which spin–orbit coupling, left out here, can change. In our tests on four salts of Fe with nearly degenerate d orbitals, the splittings were mostly 1.6 to 3 times too large.", "The remaining notes are on the crystal's structure and ground state.", "With spin–orbit coupling a gap in r²SCAN is usually too narrow, so it needn't be nearer the real one than the gap without.", "The magnetic orders were compared without spin–orbit coupling, which is strong on Ir, and can change which is lowest.", "r²SCAN can choose the wrong magnetic order, or give one to a crystal that really has none."], "caution": "The crystal's structure or ground state is in some doubt; see the notes after the results.", "values": {"sites": {"Ir": {"isomer_shift_mm_per_s": -0.05, "quadrupole_splitting_mm_per_s": -4.77, "Vzz_1e21_V_per_m2": -30.9, "asymmetry": 0, "Vzz_axis": "along c", "contact_hyperfine_field_T": null}}}, "structure": {"cell": {"a": 5.274, "c": 10.719}, "sites": [["Sr", "2b", 0, 0, 0], ["Ir", "2c", "1/3", "2/3", 0.25], ["Sb", "2d", "2/3", "1/3", 0.25], ["O", "12i", 0.0047, 0.3797, 0.148]], "relaxed_in": "r²SCAN", "starting_structure": "a calculated one from the Alexandria database"}, "ground_state": {"method": "r²SCAN", "program": "dft", "energy_above_hull_meV_per_atom": 34, "magnetic_order": "antiferromagnetic", "kind_of_order_is_decided_in_this_method": false}, "notes_on_the_results": {"notes": ["The parameters are for atoms at rest. Velocities are for the γ ray of 73 keV. The splitting has the sign of eQVzz, for the ground level's tabulated quadrupole moment Q of +751 mb (Stone, IAEA, INDC(NDS)-0833, 2021).", "At Ir the calculation gives a contact hyperfine field of size 68.2 T.", "By Löwdin's projections in the DFT code, Ir's d orbitals hold 6.73 electrons, and dxy + dx²−y² − (dxz + dyz)/2 − dz² is −0.40, with z along the axis of Vzz. These counts move charge from anions to cations, so they compare only between sites with like neighbours, and to about 0.03 electron. A positive imbalance makes Vzz more positive, but uneven p orbitals, which aren't counted, often outweigh it.", "The isomer shift is against Ir metal, from the density at the nucleus by a straight line that is fitted to the measured shifts of 7 sites. So few sites make the known error itself unsure, and five of them are complex ions, which we calculated in salts of our own choice.", "The remaining notes are on the crystal's structure and ground state.", "The magnetic order is undecided, since the lowest states are too close to rank with confidence.", "Without a U, the gap in r²SCAN of a compound with moments on an open d shell can be several times too narrow.", "By the formula's charges, its Ir has four 5d electrons, and in an octahedron spin–orbit coupling usually leaves such an ion with no moment (J = 0). So the real crystal may well have no moments on Ir, and no order of them. In our tests K₂OsBr₆ and Ba₂YIrO₆ kept their moments even with the coupling, though both are really non-magnetic (Warzanowski et al., doi:10.1103/PhysRevB.108.125120, 2023; and Hammerath et al., arXiv:1707.06027, 2017)."]}, "run_times": {"this_property": ["r²SCAN single point with electric field gradients (18 atoms, 196 k-points, spin-polarised): 78 s on 4 vCPUs (Intel Xeon).", "r²SCAN single point (18 atoms, 196 k-points, spin-polarised): 32 s on 16 vCPUs (AMD EPYC).", "Together these used 14 vCPU-minutes."]}}